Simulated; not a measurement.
{"formula": "Zn2SnGeP4", "space_group": "I-4", "property": "surface energy and band edges", "of": {"face": "(1 0 1)", "terminations": ["Zn, with P at 0.61 Å beneath it as cut", "P, with Zn at 0.52 Å, P at 1.07 Å and Ge at 1.76 Å beneath it as cut"]}, "method": {"name": "r²SCAN on a slab, with HSE06 for the band edges that are marked so", "program": "dft", "known_error": "In our tests on ten faces, ionisation energies were on average 0.4 eV off in HSE06 and 0.8 in r²SCAN, and up to 1.1 and 1.7 too low (MgO), and seven faces' affinities 0.3 and 0.4 eV off on average, and up to 0.9 and 1.2; the surface energy is untested."}, "notes": ["The band edges given are the crystal's own.", "The surface stress is rough: in our test on one face of a metal, it went from 0.8 to 1.9 N/m with the mesh and the thickness.", "The cut breaks 8.8 Zn–P (2.36 to 2.39 Å) and 2.9 Sn–P (2.51 Å) bonds per nm², for the two new faces together.", "The slab's two sides differ, so its energy and stress are their means, and any pair of numbers is in the order of the terminations.", "The slab is bare and stoichiometric. A learned potential (PET-OMat) chose its cut and starting positions, from which r²SCAN relaxed it, with its middle held. A reconstruction may have been missed.", "The values leave out spin–orbit coupling.", "The remaining notes are on the crystal's structure and ground state.", "The gap in r²SCAN is typically 20 to 30% too narrow, by our tests."], "caution": "Some of these results are doubtful; see the notes after them.", "structure": {"cell": {"a": 5.548, "c": 11.036}, "sites": [["Zn", "2a", 0, 0, 0], ["Zn", "2c", 0, 0.5, 0.25], ["Sn", "2b", 0, 0, 0.5], ["Ge", "2d", 0, 0.5, 0.75], ["P", "8g", 0.2349, 0.2417, 0.8694]], "relaxed_in": "r²SCAN", "starting_structure": "a calculated one from the Open Quantum Materials Database", "slab": {"atoms": 40, "thickness_A": 24.8, "surface_cell": {"a": 5.55, "b": 6.77, "gamma": 114.2}}}, "values": {"mean_surface_energy_J_per_m2": 1.08, "ionisation_energy_eV": [5.18, 5.37], "electron_affinity_eV": [3.77, 3.97], "ionisation_energy_hse06_eV": [5.43, 5.4], "electron_affinity_hse06_eV": [3.54, 3.52], "work_function_eV": [5.05, 5.24], "mean_tensile_surface_stress_averaged_over_directions_N_per_m": 1.2, "outer_atoms_move_out_from_slab_middle_A": [{"Zn": -0.86}, {"P": -0.05}]}, "ground_state": {"method": "r²SCAN", "program": "dft", "energy_above_hull_meV_per_atom": 7, "magnetic_order": "none"}, "notes_on_the_results": {"notes": ["The slab has no gap, because its faces have states of their own or charge passes between them. Moments or a larger reconstruction could open a gap and lower the energy.", "HSE06 was run on a mesh that is coarse for a slab with no gap, so its band edges are less sure.", "Another cut of this face gives 0.89 J/m², as the mean of its two sides.", "Another cut of this face gives 1.03 J/m², as the mean of its two sides."]}, "run_times": {"this_property": ["The learned potential PET-OMat, first guess at the structure, which DFT may not use (8 atoms): 9 s on 4 vCPUs (AMD EPYC).", "The learned potential PET-OMat, screening and relaxations of candidate slabs, 3 runs (at most 128 atoms): from 64 s (1 face) to 6.0 min (14 faces) on 16 vCPUs (AMD EPYC), summing to 8.6 min.", "r²SCAN single point, 34 runs: from 11 s (48 atoms, 4 k-points, cell with vacuum) to 5.9 min (80 atoms, 50 k-points, cell with vacuum) on 16 vCPUs (AMD EPYC), summing to 38 min.", "r²SCAN single point, 8 runs: from 7 s (8 atoms, 63 k-points) to 31 s (24 atoms, 9 k-points, cell with vacuum) on 4 vCPUs (AMD EPYC), summing to 2.4 min.", "r²SCAN relaxation in a fixed cell, 14 runs (cell with vacuum): from 15 s (24 atoms, 9 k-points, 7 steps) to 4.2 min (80 atoms, 21 k-points, 6 steps) on 16 vCPUs, summing to 17 min.", "r²SCAN single point with band energies, 4 runs (cell with vacuum): from 61 s (40 atoms, 9 k-points, bands at 20 k-points) to 3.5 min (64 atoms, 18 k-points, bands at 22 k-points) on 16 vCPUs, summing to 8.3 min.", "r²SCAN single point with band energies, 2 runs (8 atoms, bands at 1 k-point): 7 s (5×5×5 k-mesh) and 7 s (4×4×4 k-mesh) on 4 vCPUs (AMD EPYC).", "HSE06 single point with band energies (8 atoms, 5×5×5 k-mesh, bands at 3 k-points): 37 s on 16 vCPUs (AMD EPYC).", "HSE06 single point, 6 runs (cell with vacuum): from 2.7 min (24 atoms, 4 k-points) to 62 min (48 atoms, 8 k-points) on 16 vCPUs (AMD EPYC), summing to 2.2 h.", "Together these used 55 vCPU-hours.", "These runs were for 7 cuts of its faces together."]}}